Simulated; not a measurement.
{"property": "migration barrier, by several methods", "host": "SiC", "host_structure": "4H", "defect": "interstitial Ni", "charge": 0, "unpaired_electrons": 0, "definition": "The highest point of the lowest path that was found on which the guest can travel without end in at least one direction, counted from the defect's lowest form (a form is a relaxed local minimum), at a fixed charge and spin. As for diffusion in equilibrium, the path needn't pass through that form, though a guest that starts there has to get out of it first. The guest may take a host atom's site while that atom stays beside it (within 3.3 Å for the lowest form, unless the path has a lower one, and about 4.7 Å on the way, or 0.3 Å more in the larger cell). It leaves out the energy to form the defect, and any trapping at others. That path is r²SCAN's, for travel within the (0 0 1) plane. A rough first look in r²SCAN tried the charges +2, +1 and 0. This one was taken as the lowest of those over part of the gap. It needn't be the stable one at a given Fermi level.", "in_every_method": "The structures are r²SCAN's, in fixed supercells on the host's r²SCAN lattice, and the other methods' values are at those. A method shares the doubts of those that it builds on. There is no zero-point, thermal or spin–orbit term, and the two functionals have no added dispersion term. The values are for supercells with no spin polarisation, and a state with opposite moments on two parts of the defect can be lower.", "check_against_measurements": "Only the two functionals were set against measurements of anything like this defect. The search can miss a lower form or path, which no later method would mend, and a measured barrier can include trapping or be along a harder direction.", "methods": [{"method": "r²SCAN", "program": "dft", "how": "Plane-wave PAW DFT, on the host's r²SCAN lattice, with the supercell fixed and all atoms free. Forms were relaxed from many starts and joined by climbing-image elastic bands, in r²SCAN at 420 eV, in 96 sites with one mean-value k-point. The search then went on from its low forms and hops in 400 sites with one mean-value k-point. In all it took 75 relaxations and 38 bands in r²SCAN. r²SCAN's barrier is from single points on the deciding structures, at 520 eV with 2×2×2 k-points. Those runs were made earlier, and aren't among the times below.", "known_error": "It missed 10 loosely measured barriers of interstitials, most in nitrides, by 0.43 eV on average (at worst 1.15 too low).", "barrier_eV": 1.78}, {"method": "HSE06", "program": "dft", "how": "r²SCAN's value, plus the change from r²SCAN to HSE06 in self-consistent single points, in 96 sites at 520 eV with one mean-value k-point.", "known_error": "With its own structures it did about as well as r²SCAN on those.", "barrier_eV": 1.76}, {"method": "RPA+ on r²SCAN's orbitals", "program": "dft", "how": "r²SCAN's value, plus the change from r²SCAN to exact exchange with random-phase correlation and a local short-range correction, evaluated once on r²SCAN's orbitals. That is for the whole cell of 96 sites at 500 eV, without the cores' correlation, at the one k-point (½, ½, 0).", "known_error": "It wasn't checked on this sort of defect, and was no nearer than r²SCAN to other guests' measured barriers. Another k-point moved its change by up to 0.24 eV in a test with a small gap, and by 0.03 or less in four others.", "barrier_eV": 1.86, "each_run_with_its_scf": ["9.7 minutes on 32 vCPUs, with 18 GiB", "12.2 minutes on 32 vCPUs, with 18 GiB"]}, {"method": "RPA+ on HSE06's orbitals", "program": "dft", "how": "HSE06's value, plus the change from HSE06 to exact exchange with random-phase correlation and a local short-range correction, evaluated once on HSE06's orbitals. That is for the whole cell of 96 sites at 500 eV, without the cores' correlation, at the one k-point (½, ½, 0).", "known_error": "It wasn't checked on this sort of defect, and was no nearer than r²SCAN to other guests' measured barriers. Other k-points moved its change by up to 0.05 eV in five hops in Si and Ge.", "barrier_eV": 1.85, "each_run_with_its_scf": ["17.0 minutes on 32 vCPUs, with 23 GiB", "12.7 minutes on 32 vCPUs, with 23 GiB"]}, {"method": "CCSD(T) embedded in RPA+", "program": "dft", "how": "The value in RPA+ on HSE06's orbitals, plus the change when coupled cluster with singles, doubles and perturbative triples replaces it for 66 electrons on and around 1 Ni, 6 C and 3 Si, in the same cell and at the same k-point. It keeps about 8 to 11 virtual natural orbitals for each occupied one, with an MP2 correction for more. The rest of the crystal stays in RPA+.", "known_error": "It wasn't checked on this sort of defect, and was no nearer than r²SCAN to other guests' measured barriers. A larger region or more virtual orbitals moved it by up to 0.03 eV in five simple closed-shell hops.", "doubts": ["Some of these results are doubtful; see the notes after them."], "barrier_eV": 2.1, "each_run_with_its_scf_and_rpa": ["45.8 minutes on 32 vCPUs, with 38 GiB", "51.4 minutes on 32 vCPUs, with 39 GiB"], "notes_on_the_results": {"doubts": ["The region's orbitals weren't clearly set apart from the rest in both structures, so the two regions may not be alike."]}}], "warnings_in_those_runs": {"correlation_precision": "With these settings, the correlated method runs partly below double precision."}, "structures": {"about": "r²SCAN's places in the smaller cell, in Å, of the atoms near the change, at the minimum and then at the saddle, where like atoms are paired by nearness. The saddle needn't lie beside the minimum, so the arrows needn't show a single hop, and an atom's periodic image may be nearer to the guest than the place that is shown. A star marks CCSD(T)'s region.", "unit_cell_ang": [[3.078, 0.0, 0.0], [-1.539, 2.665, 0.0], [0.0, 0.0, 10.077]], "supercell_ang": [[0.0, 0.0, 10.077], [0.0, 10.661, 0.0], [-9.233, -5.33, 0.0]], "atoms": ["Ni* 0.00 0.00 0.00 → 0.96 0.55 2.16", "C* 1.62 0.93 0.64 → 1.56 0.91 0.45", "C* 1.54 -0.89 3.15 → 1.55 -0.98 3.21", "C* -0.01 1.78 3.15 → -0.07 1.83 3.21", "C* -0.01 -1.87 0.64 → -0.03 -1.84 0.57", "C* -1.63 0.93 0.64 → -1.61 0.90 0.57", "Si* 1.54 0.89 3.75 → 1.64 0.95 3.99", "C* -0.01 0.00 -2.00 → -0.03 -0.02 -1.91", "Si* 1.59 -0.92 1.28 → 1.57 -1.07 1.11", "Si* 0.00 1.84 1.28 → -0.14 1.89 1.11", "Si -1.60 -0.92 1.28 → -1.53 -0.88 1.24", "Si 1.59 0.92 -1.33 → 1.52 0.88 -1.34", "Si -0.01 -1.84 -1.33 → -0.02 -1.80 -1.30", "Si -1.60 0.91 -1.33 → -1.57 0.88 -1.30", "Si 3.10 1.79 1.25 → 3.06 1.77 1.22", "C 3.09 1.78 3.14 → 3.11 1.80 3.17", "Si -0.01 -1.79 3.75 → -0.01 -1.80 3.78", "Si -1.56 0.89 3.75 → -1.56 0.90 3.78", "C -1.55 -0.89 3.15 → -1.54 -0.89 3.14"]}, "run_times": ["r²SCAN single point, in the DFT code, 2 runs (97 atoms): 8 s each on 16 vCPUs (AMD EPYC).", "HSE06 single point, in the DFT code, 2 runs (97 atoms): 28 to 29 s each on 16 vCPUs (AMD EPYC).", "RPA+ single point on r²SCAN's orbitals, in the DFT code, 2 runs (97 atoms): 585 to 733 s each on 32 vCPUs (AMD EPYC).", "RPA+ single point on HSE06's orbitals, in the DFT code, 2 runs (97 atoms): 762 to 1,022 s each on 32 vCPUs (AMD EPYC).", "CCSD(T) within RPA+ single point on HSE06's orbitals, in the DFT code, 2 runs (97 atoms): 2,746 to 3,086 s each on 32 vCPUs (AMD EPYC)."]}